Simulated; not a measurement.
{"material": "amorphous Si₈₁Al₁₀B₉ oxynitride with 75% N", "nominal_atomic_percent": {"Al": 4.19, "B": 3.77, "N": 43.56, "O": 14.52, "Si": 33.96}, "how_its_cells_were_made": "The learned potential PET-MAD-S 1.6 cooled 6 melts of about 99 atoms (starting temperature 4000 to 4400 K) at 110 to 120 K/ps, with its pressure corrected to DFT's, to 45% of their starting temperature, and then to 300 K in a few ps. VASP, in r²SCAN+rVV10 without spin, then relaxed each glass's atoms and volume at 0 K. Springs kept the hot anions from pairing. So fast a quench leaves more disorder than a real glass has, and the composition may really crystallise or unmix.", "cell": "Number 6 of 6. One cell's values scatter about the glass's.", "atoms_in_the_cell": {"Al": 4, "B": 3, "N": 43, "O": 14, "Si": 34}, "structure": {"method": "A learned potential's quench, last relaxed in r²SCAN+rVV10 by our DFT code.", "cubic_cell_side_angstrom": 10.265, "positions_angstrom": {"Al": [[7.92, 6.19, 1.63], [1.62, 1.96, 7.12], [3.01, 0.75, 4.39], [8.06, 0.77, 5.64]], "B": [[2.74, 3.83, 1.71], [3.31, 7.49, 5.13], [4.49, 9.3, 1.7]], "N": [[6.98, 1.64, 4.48], [5.29, 3.3, 5.82], [6.6, 9.49, 9.43], [4.64, 0.42, 5.17], [9.6, 5.4, 1.93], [5.7, 8.69, 6.87], [6.49, 5.96, 6.13], [2.45, 4.62, 2.84], [1.81, 6.54, 1.07], [1.65, 3.78, 0.76], [0.37, 7.82, 7.36], [4.11, 3.33, 1.47], [8.02, 7.87, 7.79], [2.48, 6.62, 4.25], [7.01, 6.54, 3.29], [3.18, 2.78, 7.87], [4.2, 0.15, 8.14], [8.79, 7.09, 5.28], [6.71, 1.11, 7.08], [8.31, 7.71, 0.57], [1.83, 5.48, 7.87], [4.62, 7.9, 4.47], [2.7, 1.18, 2.64], [5.04, 0.38, 1.43], [0.45, 4.25, 4.36], [6.56, 4.01, 8.21], [2.45, 8.21, 9.05], [3.0, 7.9, 6.54], [6.23, 6.73, 8.95], [0.29, 3.4, 7.04], [9.57, 9.78, 5.59], [1.64, 0.04, 7.24], [0.61, 9.13, 1.17], [0.04, 0.7, 3.0], [8.27, 4.32, 4.63], [10.19, 1.63, 0.57], [3.07, 8.91, 1.69], [6.61, 4.96, 0.81], [8.64, 2.88, 2.61], [5.74, 1.74, 9.58], [4.51, 6.02, 2.28], [8.07, 0.27, 1.23], [2.93, 1.45, 0.0]], "O": [[2.73, 4.26, 5.69], [9.49, 10.24, 8.37], [10.15, 5.04, 9.61], [1.71, 9.7, 4.14], [4.4, 5.25, 7.49], [8.37, 2.23, 8.96], [6.07, 3.82, 3.14], [9.28, 5.49, 7.28], [1.67, 1.62, 5.26], [8.98, 8.57, 3.02], [9.47, 1.91, 5.32], [7.13, 9.32, 4.82], [5.54, 8.44, 1.99], [0.84, 1.98, 8.8]], "Si": [[3.97, 1.67, 8.93], [2.95, 9.32, 7.72], [6.41, 5.15, 9.45], [2.02, 4.92, 4.41], [9.51, 4.27, 3.15], [7.34, 3.05, 3.72], [0.41, 0.65, 4.63], [7.43, 7.99, 9.43], [6.47, 7.23, 7.28], [9.11, 8.99, 1.43], [1.95, 7.17, 7.73], [0.65, 5.24, 0.8], [2.82, 6.27, 2.51], [7.58, 5.96, 4.79], [3.83, 1.6, 1.46], [5.3, 4.51, 1.9], [1.99, 8.19, 0.51], [9.77, 3.55, 5.58], [5.84, 10.0, 7.97], [3.05, 4.38, 7.28], [6.85, 2.33, 8.43], [9.21, 7.06, 6.95], [0.27, 4.77, 8.04], [5.7, 4.54, 6.75], [9.22, 1.43, 1.94], [1.44, 2.26, 0.07], [1.6, 10.04, 2.4], [6.45, 0.4, 0.43], [5.69, 1.75, 5.58], [0.17, 9.51, 7.21], [5.44, 7.2, 3.06], [9.65, 1.33, 9.26], [5.45, 9.16, 5.25], [8.64, 8.6, 4.57]]}}, "density": {"method": "The volume that VASP's r²SCAN+rVV10 gave after the learned potential's quench.", "known_error": "It was 4% from the measured density (root mean square) in 45 oxide glasses and dense films.", "g_per_cm3": 2.95}, "thermal_conductivity": {"method": "Calculated by the harmonic theory of Allen and Feldman, in r²SCAN+rVV10 without spin, by our plane-wave PAW DFT code. That relaxed the cell's atoms again at its volume, to 0.003 eV/Å, and found its force constants by perturbation theory, at 500 eV and Γ. They were interpolated to 4×4×4 wavevectors, with the long-ranged forces of the Born charges. A mode's diffusivity sums its couplings to the others by the heat flux, and we gave that sum's delta function a Gaussian's standard deviation of 1.9 meV, which is four spacings of the lower half of the modes. The modes have Bose–Einstein statistics, and the structure is frozen at every temperature. Anharmonicity, the long free paths of sound waves, any electrons' heat and a film's interfaces are left out.", "known_error": "It usually reads low, and it failed its check on films. For about 55 bulk oxide glasses at room temperature, it gave a median 0.8 of the measured value, and 0.65 to 1.1 for eight in ten. About a quarter of those were measured as diffusivities, which we multiplied by our own heat capacities. For 19 oxide and nitride films the median was 0.8 too, but that range was 0.5 to 1.6, and it predicted the changes between one laboratory's films no better than assuming none. In–Zn and In–Ga–Zn oxides read 0.45 to 0.75, and no oxide of Hf or Zr could be checked. Other temperatures are nearly unchecked, and the cold values can be much lower still, as Si₃N₄'s was at 100 K.", "cautions": ["Some of these results are doubtful; see the notes after them."], "at_300_k_w_per_m_k": 1.39, "along_x_y_and_z_at_300_k_w_per_m_k": [1.37, 1.41, 1.38], "by_temperature_w_per_m_k": {"100 K": 0.5, "150 K": 0.816, "200 K": 1.06, "250 K": 1.25, "300 K": 1.39, "400 K": 1.57, "500 K": 1.69, "600 K": 1.76}, "notes_on_the_results": {"cautions": ["In this cell, halving or doubling the Gaussian changes the value at 100 K by 17%."]}}, "dielectric_response": {"method": "Perturbation theory in r²SCAN+rVV10 by our DFT code, on a shifted 2×2×2 mesh, with the ions' part from the harmonic modes at Γ. One soft mode can dominate that part in a cell.", "known_error": "These weren't themselves checked against measurements. In 356 oxide cells both constants were a median 2% above those of a method in VASP, whose static constant erred by about 25% against measured oxides. That one was 1.6 to 1.8 times too high for five of nine films with much La or Zr, and only 0.4 to 0.6 of the four highest measured constants, those of Nb₂O₅, SrTa₂O₆, LaLuO₃ and a bismuth borate.", "electronic_dielectric_constant": 3.73, "static_dielectric_constant": 7.83, "mean_born_charges_e": {"Al": 2.84, "B": 2.22, "N": -2.36, "O": -2.03, "Si": 3.29}}, "run_times": ["r²SCAN+rVV10 relaxation, perturbation theory with a field and Allen–Feldman sums in our DFT code (98 atoms): 340 s on 16 vCPUs (AMD EPYC)."]}